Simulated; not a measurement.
{"formula": "RbLuSe2", "space_group": "R-3m", "property": "Seebeck coefficient against doping and temperature", "of": {"carriers": "electrons"}, "method": {"name": "Boltzmann equation at a constant relaxation time, on HSE06's bands with spin–orbit coupling, as our own script fitted them to its levels and r²SCAN's", "program": "The DFT code and BoltzTraP2 26.3.1", "known_error": "In our only tests with gaps over 1 eV in r²SCAN, on three oxides and TiCoSb, whose gaps reach 2.2 eV, it fell short of all 14 measured coefficients, typically by a third."}, "notes": ["BoltzTraP2 interpolated the bands from 310 k-points that symmetry leaves distinct, and misses further points near the edges by about 1 meV.", "Each mass is that of one parabolic band with as many electrons and the same conductivity or Seebeck coefficient.", "The values without an axis are for grains of all orientations side by side.", "While one sign of carrier conducts, the coefficient depends on how the relaxation time changes with energy, and not on its length. The second set of values has scattering in proportion to the density of states, which in doped crystals missed measurements by more, nearly always falling short, and sometimes had the wrong sign.", "The highest power factor is sought among the dopings of 10¹⁷ to 10²¹ per cm³ that give the coefficient the carriers' own sign, and leave the Fermi level within 0.5 eV of the gap.", "Doping only moves the Fermi level in the static crystal's bands, which is crude at 10²¹ per cm³. Phonon drag and polarons are left out, and whether the crystal can be so doped or so heated isn't calculated.", "The remaining notes are on the crystal's structure and ground state.", "The gap in r²SCAN+rVV10 is typically 20 to 30% too narrow, by our tests."], "structure": {"cell": {"a": 4.113, "c": 23.645}, "sites": [["Rb", "3a", 0, 0, 0], ["Lu", "3b", 0, 0, 0.5], ["Se", "6c", 0, 0, 0.2314]], "relaxed_in": "r²SCAN+rVV10", "starting_structure": "a measured one from the Crystallography Open Database"}, "values": {"net_doping_per_cm3": [1e+18, 1e+19, 1e+20, 1e+21], "seebeck_coefficient_microvolt_per_K": {"300 K": [-520, -324, -144, -38], "600 K": [-611, -413, -222, -75], "900 K": [-665, -467, -273, -108]}, "seebeck_coefficient_with_scattering_by_density_of_states_microvolt_per_K": {"300 K": [-469, -275, -106, -19], "600 K": [-560, -363, -175, -40], "900 K": [-612, -414, -221, -64]}, "seebeck_coefficient_by_axis_microvolt_per_K": {"a": {"300 K": [-521, -324, -145, -40], "600 K": [-613, -415, -224, -78], "900 K": [-669, -471, -276, -113]}, "c": {"300 K": [-518, -321, -141, -33], "600 K": [-605, -408, -216, -63], "900 K": [-654, -456, -260, -86]}}, "conductivity_over_relaxation_time_1e18_per_ohm_m_s": {"300 K": [0.06, 0.6, 5.9, 53], "600 K": [0.058, 0.58, 5.7, 52], "900 K": [0.056, 0.56, 5.5, 50]}, "conductivity_over_relaxation_time_by_axis_1e18_per_ohm_m_s": {"a": {"300 K": [0.068, 0.68, 6.7, 62], "600 K": [0.066, 0.66, 6.6, 61], "900 K": [0.064, 0.64, 6.4, 60]}, "c": {"300 K": [0.044, 0.44, 4.3, 34], "600 K": [0.041, 0.41, 4.0, 33], "900 K": [0.038, 0.38, 3.7, 30]}}, "fermi_level_above_the_conduction_band_bottom_eV": {"300 K": [-0.09, -0.03, 0.05, 0.27], "600 K": [-0.24, -0.12, 0.02, 0.26], "900 K": [-0.41, -0.23, -0.04, 0.25]}, "conductivity_mass_in_electron_masses": {"300 K": [0.47, 0.47, 0.48, 0.54], "600 K": [0.49, 0.49, 0.49, 0.55], "900 K": [0.51, 0.51, 0.51, 0.56]}, "seebeck_mass_in_electron_masses": {"300 K": [1.2, 1.2, 1.2, 1.3], "600 K": [1.2, 1.2, 1.2, 1.3], "900 K": [1.3, 1.3, 1.3, 1.3]}, "highest_power_factor_over_relaxation_time_1e10_W_per_m_K2_s": {"300 K": 12, "600 K": 34, "900 K": 60}, "doping_at_that_power_factor_per_cm3": {"300 K": 1e+20, "600 K": 3e+20, "900 K": 6e+20}, "seebeck_coefficient_at_that_power_factor_microvolt_per_K": {"300 K": -131, "600 K": -136, "900 K": -138}, "gap_of_these_bands_eV": 2.59}, "ground_state": {"method": "r²SCAN+rVV10", "program": "dft", "energy_above_hull_meV_per_atom": 0, "magnetic_order": "none"}, "notes_on_the_results": {"notes": ["The bands are r²SCAN's, corrected by a fit to HSE06's own levels at 54 k-points. Near the edges the fit misses a point that is left out of it by about 1 meV, on average.", "The bands have a gap of 2.59 eV, against a gap of 2.14 eV in r²SCAN with spin–orbit coupling.", "Within 0.3 eV of their bottom, the conduction bands have minima at the zone-boundary point k = (0, 0.5, 1) (3 valleys). Here k is in the reciprocal axes of the conventional cell. Valleys with a barrier of under 15 meV between them count as one."]}, "run_times": {"this_property": ["r²SCAN single point, 2 runs (4 atoms): 4 s (100 k-points) and 7 s (392 k-points) on 4 vCPUs (AMD EPYC).", "r²SCAN single point with band energies, 2 runs (4 atoms, 100 k-points): 6 s (bands at 20 k-points) and 7 s (bands at 68 k-points) on 4 vCPUs (AMD EPYC).", "r²SCAN+SOC single point with band energies, 3 runs (4 atoms, 100 k-points): from 6 s (bands at 8 k-points) to 23 s (bands at 12 k-points) on 4 vCPUs, summing to 41 s.", "r²SCAN+SOC single point with band energies, 2 runs (4 atoms, 100 k-points): 15 s (bands at 149 k-points) and 15 s (bands at 141 k-points) on 16 vCPUs (AMD EPYC).", "Gaussian-process model of a hybrid's correction to the bands, 3 runs: 1 to 2 s each on 4 vCPUs (Intel Xeon), summing to 5 s.", "HSE06+SOC single point with band energies, 2 runs (4 atoms, 49 k-points, light settings): 53 s (bands at 20 k-points) and 65 s (bands at 26 k-points) on 16 vCPUs (AMD EPYC).", "BoltzTraP2, band interpolation and Boltzmann transport (4 atoms, 4 bands, 310 irreducible k-points): 4 s on 4 vCPUs (Intel Xeon).", "BoltzTraP2, band interpolation and search for valleys (4 atoms, 4 bands, 310 irreducible k-points): 3 s on 4 vCPUs (Intel Xeon).", "Together these used 45 vCPU-minutes."]}}